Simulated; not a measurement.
{"formula": "CdZn3Te4", "space_group": "P-43m", "property": "refractive index and optical absorption", "method": {"name": "r²SCAN with spin–orbit coupling, by independent particles, with the shift that would give HSE06's gap without the coupling, and without excitons, local fields or phonons", "program": "dft", "known_error": "In our tests it missed 15 measured gaps of compounds of Tl, Pb or Bi by 0.4 eV on average, mostly too low, and eight refractive indices were 4% too high."}, "notes": ["Each transition is smeared by 0.1 eV, which limits how well an onset is placed.", "The onsets share the error of HSE06's gap. In our tests on 150 semiconductors to which it gave 1 to 4 eV, HSE06 missed the measured gap by 0.3 eV on average, and was up to about 1 eV too narrow in ionic ones.", "The remaining notes are on the crystal's structure and ground state.", "The gap in r²SCAN+rVV10 is typically 20 to 30% too narrow, by our tests.", "With spin–orbit coupling a gap in r²SCAN+rVV10 is usually too narrow, so it needn't be nearer the real one than the gap without."], "caution": "Some of these results are doubtful; see the notes after them.", "values": {"refractive_index_at_long_wavelengths": 2.72, "electronic_permittivity": 7.41, "refractive_index_at_589_nm": 3.04, "abbe_number": null, "onset_of_direct_absorption_at_1_per_μm_eV": 1.84, "onset_above_band_gap_eV": 0.07, "onset_of_direct_absorption_at_10_per_μm_eV": 3.03, "direct_absorption_at_589_nm_per_μm": 2.4, "efficiency_of_an_ideal_solar_cell_0.5_μm_thick_by_direct_absorption_percent": 24.4}, "structure": {"cell": {"a": 6.192}, "sites": [["Cd", "1a", 0, 0, 0], ["Zn", "3c", 0, 0.5, 0.5], ["Te", "4e", 0.2598, 0.2598, 0.2598]], "relaxed_in": "r²SCAN+rVV10", "starting_structure": "an ordered model of a disordered alloy, made by putting other elements into a structure from the Materials Project or the Crystallography Open Database and relaxing it with the learned potential PET-OMat"}, "ground_state": {"method": "r²SCAN+rVV10", "program": "dft", "energy_above_hull_meV_per_atom": 11, "magnetic_order": "none"}, "notes_on_the_results": {"notes": ["Every transition is moved up by 0.44 eV, which without the coupling would make the least direct gap 2.04 eV, as in HSE06. The coupling narrows r²SCAN's least direct gap by 0.27 eV, to 1.34 eV, which the shift makes 1.78 eV. It narrows r²SCAN's band gap by 0.27 eV, and the same change turns the 2.04 eV in HSE06 into 1.78 eV.", "Up to 9 eV, the mean ε₂, smoothed, has a peak of 18 at 5.3 eV.", "Light of 589 nm lies above the direct gap, so the index there is the real part of a complex one, which we haven't tested and which can change fast with the wavelength. The index rises by 0.1569 from 656 to 486 nm, for an Abbe number of 13.0, which doesn't count, since the crystal absorbs at or near those wavelengths.", "Sunlight (AM1.5G) offers 20.3 mA/cm² above the band gap of 1.78 eV, of which a film 500 nm thick on a mirror, with no reflection at its front, absorbs 18.0. With only the radiative loss of a perfect absorber with that gap, a film's efficiency would be 24.4%.", "Without the coupling, by the same functional and shift, absorption would reach 1 per μm at 2.08 eV, which is 0.04 eV above its band gap of 2.04 eV; at 589 nm the absorption would be 1.4 per μm and the index 3.07; a film's efficiency would be 20.2%."]}, "run_times": {"this_property": ["r²SCAN single point, 2 runs (8 atoms): 6 s (54 k-points) and 10 s (256 k-points) on 4 vCPUs (AMD EPYC).", "r²SCAN single point with band energies, 2 runs (8 atoms, 54 k-points): 9 s (bands at 8 k-points) and 10 s (bands at 19 k-points) on 4 vCPUs (AMD EPYC).", "HSE06 single point with band energies (8 atoms, 54 k-points, bands at 1 k-point): 24 s on 16 vCPUs (AMD EPYC).", "r²SCAN+SOC single point with band energies (8 atoms, 54 k-points, with a search for the band edges over many further k-points): 9 s on 16 vCPUs (AMD EPYC).", "r²SCAN+SOC single point with independent-particle optics (8 atoms, 5×5×5 k-mesh, 30×30×30 k-mesh for the optics, 86 empty bands): 32 min on 32 vCPUs (AMD EPYC).", "r²SCAN single point with independent-particle optics (8 atoms, 5×5×5 k-mesh, 30×30×30 k-mesh for the optics, 43 empty bands): 5.2 min on 16 vCPUs (AMD EPYC).", "r²SCAN single point with independent-particle optics (8 atoms, 5×5×5 k-mesh, 43 empty bands): 65 s on 4 vCPUs (AMD EPYC).", "Together these used 19 vCPU-hours."]}}